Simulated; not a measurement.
{"formula": "Hg2SiTe4", "space_group": "I-4", "property": "lattice thermal conductivity", "of": {"temperature_K": 600}, "method": {"name": "the phonons' Boltzmann equation with three-phonon, four-phonon and isotope scattering, and wave-like tunnelling between branches, on forces from r²SCAN+rVV10", "program": "The DFT code, phono3py 4.13 and FourPhonon 1.3, with our own scripts for the force constants", "known_error": "In our tests near 300 K, some in PBEsol, crystals that were too anharmonic for this method or had imaginary modes came out at 0.3 to 4 times the measured value."}, "notes": ["The crystal is taken as perfectly ordered, and any mixing of its elements on one kind of site, as in a solid solution, would usually lower the conductivity, and greatly if their masses differ widely.", "An element's sites are numbered in the order in which the structure lists them.", "Wavevectors q are in the reciprocal axes of the conventional cell.", "The values leave out spin–orbit coupling.", "The remaining notes are on the crystal's structure and ground state.", "Without spin–orbit coupling, a narrow gap in r²SCAN+rVV10 of a compound of Sb, Te, Hg or Tl can be too wide as well as too narrow.", "With spin–orbit coupling a gap in r²SCAN+rVV10 is usually too narrow, so it needn't be nearer the real one than the gap without."], "caution": "Some of these results are doubtful; see the notes after them.", "structure": {"cell": {"a": 6.092, "c": 12.089}, "sites": [["Hg", "2a", 0, 0, 0], ["Hg", "2c", 0, 0.5, 0.25], ["Si", "2b", 0, 0, 0.5], ["Te", "8g", 0.1933, 0.2588, 0.6315]], "relaxed_in": "r²SCAN+rVV10", "starting_structure": "a calculated one, made by putting other elements into a structure from the Materials Project or the Crystallography Open Database and relaxing it with the learned potential PET-OMat"}, "values": {"conductivity_W_per_m_K": null}, "ground_state": {"method": "r²SCAN+rVV10", "program": "dft", "energy_above_hull_meV_per_atom": 0, "magnetic_order": "none"}, "notes_on_the_results": {"notes": ["The conductivity isn't settled, since in displacements as large as thermal motion's at 600 K the cubic forces are 30.6% of the harmonic ones, and we trust force constants of the lattice at rest only up to 30%. Its phonons' widths are on average 7.3% of their frequencies. The fitted force constants give no imaginary phonon.", "The solution itself came to 0.56 W/(m K), as a mean over directions. That and the figures below may be far off, and count as no values. In our tests, crystals that were too anharmonic mostly came out at 0.4 to 0.9 times their measured conductivities, but CuI at 4 times. The force constants were fitted to the forces in 206 randomly displaced supercells, with Born charges found by perturbation theory with r²SCAN.", "By direction, the solution came to 0.63 W/(m K) in the plane of a and b, and 0.43 along c.", "The heat capacity is 1.28 MJ/(m³ K). In displacements as large as classical thermal motion's, the cubic forces are 31% of the harmonic ones. The strongest bonds set that figure, which says little of a loosely held atom. Over all the modes, most of which carry little heat, the phonons' widths are on average 7.3% of their frequencies. Four-phonon collisions make 26% of the scattering of those that carry the heat.", "Half of the heat is carried by phonons below 17 cm⁻¹, and nine tenths below 39, in a spectrum that reaches 372 and whose widest gap runs from 150 to 325. Half is carried by free paths of over 38 nm, in modes that hold 0.24% of the heat capacity. Half is carried by phonons that are faster than 1.5 km/s, and half by those that live longer than 24 ps. These medians follow whichever modes still carry the heat, so more scattering can raise them.", "By frequency, 27% of the heat is carried below 10 cm⁻¹, and from there, in steps of 5 cm⁻¹, the shares are 18, 16, 17, 6, 3, 5, 4 and 1%, with 5% above 50. By branch, counted from the lowest at each wavevector, the first 6 carry 31, 27, 27, 4, 4 and 2%, and the other 15 together 5%.", "These are the 8 modes with the largest shares of the heat on this mesh of 1,694 wavevectors, each with its number of equivalent wavevectors, its frequency, speed and lifetime, and their joint share: branch 3 at q = (1/11, 0, 0), ×4, 14 cm⁻¹, 2.8 km/s, 45 ps, 6.3%; branch 3 at q = (1/11, 0, 1/7), ×8, 18 cm⁻¹, 2.6 km/s, 28 ps, 5.5%; branch 2 at q = (1/11, 0, 0), ×4, 9 cm⁻¹, 2.0 km/s, 66 ps, 5.1%; branch 1 at q = (1/11, 0, 1/7), ×8, 8 cm⁻¹, 1.3 km/s, 96 ps, 4.6%; branch 3 at q = (0, 0, 1/7), ×2, 10 cm⁻¹, 2.4 km/s, 120 ps, 4.5%; branch 1 at q = (1/11, 0, 0), ×4, 8 cm⁻¹, 1.6 km/s, 91 ps, 4.3%; branch 3 at q = (1/11, 1/11, 0), ×4, 22 cm⁻¹, 2.8 km/s, 29 ps, 3.3%; branch 2 at q = (1/11, 0, 1/7), ×8, 12 cm⁻¹, 1.9 km/s, 27 ps, 2.7%. The modes nearest Γ also stand for the longer waves that the mesh misses, so their shares, and those of the lowest frequencies, depend on the mesh. The four-phonon rates are sampled at random, so the lifetime and share of a mode that is scattered mostly that way can be far off.", "It would be 35% higher without four-phonon scattering, the same with one isotope of each element, and the same by relaxation times, which treat every collision as resisting the flow. Tunnelling between modes gives 15% of it, or 0.08 W/(m K), which is left out of the shares of the heat above. Our own correction for the longest sound waves, which phono3py's mesh samples poorly, gives 15% of the conductivity. In grains of 100 nm, whose walls scatter every phonon, it is 0.39 W/(m K), or 70% as much. That includes 0.08 W/(m K) of tunnelling, which was calculated again with the walls' scattering added to the modes' widths. Of the heat in those grains, tunnelling aside, half is carried below 21 cm⁻¹ and nine tenths below 43, and the lowest three branches carry 77%. With tunnelling, the conductivity within such a grain is 0.46 W/(m K) along a, 0.46 along b and 0.27 along c. Tunnelling isn't calculated again for the mean values without four-phonon scattering and with one isotope of each element, but is held at 0.08 W/(m K).", "By the fitted force constants, the lowest optical mode at Γ is 31 cm⁻¹, moving the atoms mostly perpendicular to c, with 71% of its kinetic energy on Hg (38% on Hg1 and 33% on Hg2) and 29% on Te; and the lowest mode of the waves that double the cell, at q = (1/2, 1/2, 0), is 24 cm⁻¹, with 65% of its kinetic energy on Hg (50% on Hg2 and 15% on Hg1) and 35% on Te. Under 40 cm⁻¹ the fit can be off by tens of cm⁻¹, and can hide a weak instability. A mode can be low because its atoms are heavy, so these shares needn't show which atom is held most loosely.", "At 600 K its phonons are strongly damped. Heat then also shifts their frequencies, which is left out, and can change the value by a third or more.", "A separate calculation of its harmonic spectrum, by frozen waves, found no imaginary mode at its own wavevectors."]}, "run_times": {"this_property": ["Drawing of randomly displaced supercells: 2 s on 4 vCPUs (AMD EPYC).", "r²SCAN+rVV10 single point, 197 runs: from 10 s (21 atoms, 9 k-points) to 2.0 min (35 atoms, 6 k-points) on 4 vCPUs, summing to 1.9 h.", "r²SCAN+rVV10 single point, 6 runs (35 atoms): from 3 s (12 k-points) to 3 s (16 k-points) on one H100 GPU, summing to 18 s.", "r²SCAN+rVV10 single point, 7 runs: from 6 s (28 atoms, 2×2×2 k-mesh) to 25 s (35 atoms, 12 k-points) on 16 vCPUs, summing to 86 s.", "r²SCAN DFPT permittivity and Born charges with their ground state (7 atoms, 5×5×5 k-mesh, 7×7×7 k-mesh for the density and further k-points of its own for the field's response): 9.6 min on 4 vCPUs (Intel Xeon).", "phono3py and FourPhonon, phonon Boltzmann transport with three-phonon scattering and randomly sampled four-phonon processes, after a fit of force constants to given forces (7 atoms, 1,694 three-phonon q-points): 6.3 min on 16 vCPUs (AMD EPYC).", "Together these used 10 vCPU-hours and 18 s of an H100."]}}